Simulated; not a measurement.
{"what": "Decomposition of NbOCl3 in the gas", "formula": "NbOCl3", "about": "The first step by which one uncharged molecule falls into two, in the gas, which competes with atomic layer deposition. Routes of several steps, chains of radicals, reactions between molecules and those on surfaces weren't searched, and any of them can be far faster. The molecule is a precursor, a co-reactant or a possible by-product of a cycle that deposits a conductor, and may never have been made. Formulas show which atoms are joined, and no multiple bonds.", "method": {"program": "The DFT code, in Gaussian basis sets, with all electrons and scalar relativity (X2C), but for the values that are marked as in plane waves.", "search": "The learned potential OrbMol-v2 searched each species' shapes, conformers and spins. It also ranked the breaking of every bond outside a ring, and the usual eliminations, in which an atom or group moves through a ring of up to six to another that then leaves. It sought the saddles of up to six with low products. DFT followed the loss of each ligand from a metal, and what the potential found likeliest of the rest. Retro-ene steps, those that break two bonds of a ring, and most within one alkyl group weren't searched.", "structures": "The lowest few forms of each low spin, and the saddles, were relaxed in PBE0-D3(BJ), which also gave the harmonic vibrations. That used x2c-TZVPPall on C and H, and the energies' basis on other atoms.", "energies": "Single points on those structures, each with a search for lower electronic states, in x2c-TZVPPall (quadruple zeta from K on) with added diffuse functions, and with no counterpoise correction. Open shells are unrestricted, and so is a singlet where that lowers it. Each species has the spin that is lowest in ωB97M-V, which is the main method, and a saddle has the molecule's. ωB97M(2) is a double hybrid, which can fail badly for a partly filled d shell.", "CCSD(T)": "On restricted Hartree–Fock orbitals, in x2c-TZVPPall, plus MP2's change on going to x2c-QZVPPall with added diffuse functions. Hf to Hg instead have cc-pwCVTZ-PP and cc-pwCVQZ-PP, with core potentials. The valence is correlated, with any shells just under it. It isn't extrapolated to a complete basis.", "plane_waves": "Four functionals that are used on metals' surfaces are shown for comparison, and enter no rate. They are PAW single points on the same structures and spins, with 10 Å or more between periodic images, and cutoffs centred on 510 or 570 eV. RPBE has no dispersion, and optB88-vdW is close kin to rev-vdW-DF2, so their agreement shows little.", "thermal_terms": "An ideal gas of rigid rotors with unscaled harmonic vibrations, in one conformer. The entropy of modes under about 100 cm⁻¹ is damped by Grimme's formula. All the methods share these terms, and the spin–orbit shift.", "charges_and_bond_orders": "Intrinsic charges come from the DFT code's own form of intrinsic atomic orbitals, and bond orders are Wiberg–Mayer indices in similar orbitals.", "rates": "A channel with a saddle has transition-state theory's rate, with no tunnelling. One without is a rough ceiling, as no path was calculated: the equilibrium constant, times the rate at which its products would rejoin at every collision of hard spheres 5 Å across. That ceiling and kT/h cap every channel. A barrier to rejoining, a change of spin or the need to line up can make the real rate lower by powers of ten. Each is then slowed to 100 Pa of N2 by Lindemann and Hinshelwood's formula, with strong collisions and harmonic states. They're forward rates alone, and an error of 10 kJ/mol changes one 8-fold at 300 °C. The shared entropies' error can be tenfold too, and isn't in the spread."}, "check_against_measurements": "On 30 measured transition metals' bond enthalpies (nearly all to F, Cl or methyl, and none of them to Zr or Hf), ωB97M-V is off by a mean of 18 kJ/mol (4.8%), and passes the marks that were set beforehand. Those had too few cases like this molecule's fastest channel to check it. Against 5 measured rates of silanes' and aluminium alkyls' eliminations at high pressure, the rates were off by a mean factor of 18.1 in ωB97M-V, 19.8 in PBE0-D3(BJ) and 86.0 in r²SCAN-D4. As free-energy barriers, in ωB97M-V, 8 differences between them of over 0.2 eV (0.68 on average) were 29% off, and 100% had the right sign. So ωB97M-V missed our pass mark (tenfold, with differences under 50% off and 85% right in sign). No transition metal's rate was checked, nor the slowing at low pressure.", "searched": {"starts_of_the_molecule": 20, "channels_ranked_by_the_learned_potential": 3, "saddles_sought": 0, "saddles_that_it_found": 0}, "channels": [{"reaction": "NbOCl3 → NbOCl2 + Cl", "how": "a ligand leaves the metal", "products_less_the_molecule": {"enthalpy_at_298_K_kJ_per_mol": {"ωB97M-V": 429.8, "PBE0-D3(BJ)": 436.4, "r²SCAN-D4": 450.0, "ωB97M(2)": 435.4, "CCSD(T)": 428.3}, "agreement": "They agree on its sign, and span 22 kJ/mol, or 5% of ωB97M-V's.", "the_same_in_plane_waves": {"rev-vdW-DF2": 455.3, "r²SCAN+rVV10": 451.7, "optB88-vdW": 450.7, "RPBE": 423.7}, "spin–orbit_shift_within_those_kJ_per_mol (self-consistent two-component PBE0's)": -3.9, "PBE0-D3(BJ)_entropy_at_298_K_and_1_bar_J_per_mol_K": 151}, "ceiling_on_the_forward_rate_at_300_°C": {"log10_per_s_in_100_Pa_of_N2": {"ωB97M-V": -22.4, "PBE0-D3(BJ)": -23.0, "r²SCAN-D4": -24.1, "ωB97M(2)": -22.9, "CCSD(T)": -22.3}, "in_ωB97M-V": {"at_high_pressure": {"log10_per_s": -21.5, "Arrhenius_energy_kJ_per_mol": 427, "log10_of_the_prefactor_per_s": 17.4}, "log10_of_the_share_of_10_Pa_of_this_reactant_that_this_step_alone_would_split_at_equilibrium": -13.7}}}, {"reaction": "NbOCl3 → NbCl3 + O", "how": "a ligand leaves the metal", "products_less_the_molecule": {"enthalpy_at_298_K_kJ_per_mol": {"ωB97M-V": 712.4, "PBE0-D3(BJ)": 711.0, "r²SCAN-D4": 747.9, "ωB97M(2)": 748.8, "CCSD(T)": 734.7}, "agreement": "They agree on its sign, and span 38 kJ/mol, or 5% of ωB97M-V's.", "the_same_in_plane_waves": {"rev-vdW-DF2": 795.7, "r²SCAN+rVV10": 751.2, "optB88-vdW": 784.5, "RPBE": 746.6}, "spin–orbit_shift_within_those_kJ_per_mol (self-consistent two-component PBE0's)": -1.5, "PBE0-D3(BJ)_entropy_at_298_K_and_1_bar_J_per_mol_K": 162}, "ceiling_on_the_forward_rate_at_300_°C": {"log10_per_s_in_100_Pa_of_N2": {"ωB97M-V": -46.8, "PBE0-D3(BJ)": -46.7, "r²SCAN-D4": -50.0, "ωB97M(2)": -50.1, "CCSD(T)": -48.8}, "in_ωB97M-V": {"at_high_pressure": {"log10_per_s": -46.6, "Arrhenius_energy_kJ_per_mol": 708, "log10_of_the_prefactor_per_s": 17.9}, "log10_of_the_share_of_10_Pa_of_this_reactant_that_this_step_alone_would_split_at_equilibrium": -26.3}}}], "these_channels_together": {"conditions": "10 Pa of the vapour in 100 Pa of N2. In ωB97M-V at 300 °C the fastest is NbOCl3 → NbOCl2 + Cl, which has only a ceiling. It's for single molecules, with no oligomer counted.", "fastest_of_them_at_300_°C": "the same in every method", "log10_of_the_ceiling_on_the_forward_rate_per_s": {"100 °C": {"ωB97M-V": -42.6, "PBE0-D3(BJ)": -43.5, "r²SCAN-D4": -45.4, "ωB97M(2)": -43.4, "CCSD(T)": -42.4}, "200 °C": {"ωB97M-V": -30.3, "PBE0-D3(BJ)": -31.0, "r²SCAN-D4": -32.4, "ωB97M(2)": -30.9, "CCSD(T)": -30.1}, "300 °C": {"ωB97M-V": -22.4, "PBE0-D3(BJ)": -23.0, "r²SCAN-D4": -24.1, "ωB97M(2)": -22.9, "CCSD(T)": -22.3}, "400 °C": {"ωB97M-V": -17.0, "PBE0-D3(BJ)": -17.5, "r²SCAN-D4": -18.4, "ωB97M(2)": -17.4, "CCSD(T)": -16.9}}, "spread_across_methods_in_powers_of_ten": {"100 °C": 3.0, "200 °C": 2.3, "300 °C": 1.8, "400 °C": 1.5}, "°C_at_which_the_ceiling_on_the_forward_rate_reaches_0.01_per_s": {"ωB97M-V": "over 800", "PBE0-D3(BJ)": "over 800", "r²SCAN-D4": "over 800", "ωB97M(2)": "over 800", "CCSD(T)": "over 800"}, "°C_at_which_NbOCl3 → NbOCl2 + Cl_alone_would_split_1%_of_10_Pa_of_its_reactant_at_equilibrium": {"ωB97M-V": "over 800", "PBE0-D3(BJ)": "over 800", "r²SCAN-D4": "over 800", "ωB97M(2)": "over 800", "CCSD(T)": "over 800"}}, "species": [{"species": "NbOCl3", "spin_in_ωB97M-V": "singlet", "in_PBE0-D3(BJ)": {"ligands": [{"ligand": "Cl", "count": 3, "distances_Å": {"Nb–Cl": [2.275]}, "summed_bond_order": 0.97, "intrinsic_charge_e": -0.32}, {"ligand": "O", "count": 1, "distances_Å": {"Nb–O": [1.669]}, "summed_bond_order": 2.08, "intrinsic_charge_e": -0.45}], "centre's_charge_e": {"intrinsic": 1.41, "Bader": 2.45}, "dipole_moment_D": 1.05, "highest_filled_level_eV": -9.84, "orbital_gap_eV": 6.52, "zero_point_energy_kJ_per_mol": 18.8, "entropy_at_298_K_J_per_mol_K": 355, "atoms_Å": "Nb 0.000 0.000 0.000; Cl -0.856 1.896 -0.921; Cl 2.216 0.241 0.457; Cl -0.372 -1.802 -1.339; O -0.793 -0.265 1.444"}}, {"species": "NbOCl2", "spin_in_ωB97M-V": "doublet", "spins_relaxed_in_DFT": ["doublet"], "in_PBE0-D3(BJ)": {"ligands": [{"ligand": "Cl", "count": 2, "distances_Å": {"Nb–Cl": [2.297]}, "summed_bond_order": 0.92, "intrinsic_charge_e": -0.39}, {"ligand": "O", "count": 1, "distances_Å": {"Nb–O": [1.673]}, "summed_bond_order": 2.11, "intrinsic_charge_e": -0.48}], "centre's_charge_e": {"intrinsic": 1.26, "Bader": 2.08}, "atoms_Å": "Nb 0.000 0.000 0.000; Cl 0.626 1.119 1.906; Cl -2.065 -0.123 -0.998; O 1.250 -0.706 -0.858"}}, {"species": "Cl", "spin_in_ωB97M-V": "doublet"}, {"species": "NbCl3", "spin_in_ωB97M-V": "triplet", "spins_relaxed_in_DFT": ["singlet", "triplet"], "other_low_spins'_electronic_energies_over_it_kJ_per_mol": {"broken-symmetry singlet": {"ωB97M-V": 16.1, "PBE0-D3(BJ)": 22.2, "r²SCAN-D4": 16.5, "ωB97M(2)": 19.9}}, "in_PBE0-D3(BJ)": {"ligands": [{"ligand": "Cl", "count": 1, "distances_Å": {"Nb–Cl": [2.264]}, "summed_bond_order": 1.05, "intrinsic_charge_e": -0.32}, {"ligand": "Cl", "count": 2, "distances_Å": {"Nb–Cl": [2.283]}, "summed_bond_order": 1.01, "intrinsic_charge_e": -0.35}], "centre's_charge_e": {"intrinsic": 1.02, "Bader": 1.74}, "atoms_Å": "Nb 0.000 0.000 0.000; Cl 0.502 1.075 1.929; Cl -1.955 0.233 -1.155; Cl 1.372 -1.476 -1.072"}}, {"species": "O", "spin_in_ωB97M-V": "triplet", "other_low_spins'_electronic_energies_over_it_kJ_per_mol": {"broken-symmetry singlet": {"ωB97M-V": 85.8, "PBE0-D3(BJ)": 72.3, "r²SCAN-D4": 61.5, "ωB97M(2)": 87.5}}}], "relaxed_again_in_plane_waves": {"method": "From the same search, relaxed in rev-vdW-DF2 with the spin held, and with vibrations by finite differences. Its entropy is harmonic, at 1 bar, with softer modes raised to 50 cm⁻¹.", "species": [{"species": "NbOCl3", "in_rev-vdW-DF2": {"spin": "singlet", "entropy_at_298_K_J_per_mol_K": 359, "wavenumbers_cm⁻¹_(imaginary_as_negative)": "102 102 125 215 215 384 434 434 987"}}]}, "run_times": ["search over shapes, conformers and spins, with the learned potential OrbMol-v2, 3 runs (4 to 5 atoms): 23 to 31 s each on 4 vCPUs (AMD EPYC, Intel Xeon).", "rev-vdW-DF2 relaxations and vibrations in plane waves, in the DFT code (5 atoms): 596 s on 8 vCPUs (AMD EPYC).", "single points in four functionals in plane waves, in the DFT code, 6 runs (1 to 5 atoms): 57 to 276 s each on 8 vCPUs (AMD EPYC).", "PBE0-D3(BJ) relaxations and vibrations, in the DFT code, 5 runs (1 to 5 atoms): 5 to 1,984 s each on 4 vCPUs (AMD EPYC).", "single points in four functionals, with PBE0's charges and bond orders, in the DFT code, 7 runs (1 to 5 atoms): 4 to 163 s each on 4 vCPUs (AMD EPYC).", "survey of the ways to fall apart, with the learned potential OrbMol-v2 (5 atoms): 36 s on 4 vCPUs (AMD EPYC).", "PBE0 single points without and with spin–orbit coupling, in the DFT code, 5 runs (1 to 5 atoms): 3 to 52 s each on 4 vCPUs (AMD EPYC).", "CCSD(T) in a triple-zeta basis, and MP2 in a quadruple-zeta one, in the DFT code, 3 runs (4 to 5 atoms): 29 to 165 s each on 8 vCPUs (AMD EPYC).", "CCSD(T) in a triple-zeta basis, and MP2 in a quadruple-zeta one, in the DFT code, 2 runs (1 atoms): 3 s each on 4 vCPUs (AMD EPYC)."]}